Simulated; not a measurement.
{"formula": "Ba3Pd4Zn4", "space_group": "I-43m", "property": "optical response and colour of a metal", "method": {"name": "r²SCAN", "program": "dft", "known_error": "In our tests on 21 metals, its reflectance near 633 nm missed the measured one by 4 percentage points in the median, but by 19 to 28 in copper, TiN and AuAl₂, and in an earlier test by 38 in VN."}, "notes": ["The spectrum is that of independent particles, without local fields or spin–orbit coupling. The free electrons' damping isn't calculated, but taken as 0.1 eV. The transitions between bands are smeared by 0.1 eV, and their lifetimes, which would smooth peaks and dips, are left out.", "A reflectance is a flat surface's at normal incidence, and the colour is that of its mirror reflection in daylight. They and ε are means over polarisations. The film is free-standing and has that mean ε, and the sunlight is AM1.5G. The sphere is far smaller than the wavelength, and a value for a range is a mean over photon energy. The dip is the lowest clear local minimum from 390 to 750 nm, and its place is only rough.", "The lowest plasmon is taken as the first energy at which ε₁ rises through zero with an ε₂ under 2, or under 5 if that zero is sharp. The strongest peak of energy loss can lie far higher. Over 8 eV ε₁ often grazes zero, so the plasmon can be many eV wide, and another zero could have counted. Its energy hasn't been tested against measurement."], "structure": {"cell": {"a": 8.012}, "sites": [["Ba", "6b", 0, 0.5, 0.5], ["Pd", "8c", 0.1268, 0.1268, 0.1268], ["Zn", "8c", 0.3078, 0.3078, 0.3078]], "relaxed_in": "r²SCAN", "starting_structure": "a calculated one from the Alexandria database"}, "values": {"unscreened_plasma_energy_of_free_electrons_eV": 3.26, "lowest_plasmon_eV": 9.08, "interband_onset_eV": null, "reflectance_percent": {"450 nm": 44, "550 nm": 46, "633 nm": 43, "650 nm": 43}, "permittivity_at_633_nm": {"ε1": 0.11, "ε2": 11}, "dip_in_reflectance": {"wavelength_nm": 480, "reflectance_percent": 43}, "interband_ε2": {"0.5 eV": 57, "0.75 eV": 33, "1 eV": 43, "1.25 eV": 20, "1.5 eV": 15, "2 eV": 11, "3 eV": 10, "5 eV": 4.5}, "colour_CIELAB": {"L*": 73, "a*": 0, "b*": 1, "C*": 1}, "sunlight_absorbed_by_an_opaque_piece_percent": 43, "daylight_through_a_10_nm_film_percent": 37, "absorption_of_a_small_sphere_in_water_um2_per_um3": {"400 to 700 nm": 23, "700 to 1350 nm": 7.5}, "mean_interband_ε2_from_800_to_2500_nm": 31}, "ground_state": {"method": "r²SCAN", "program": "dft", "energy_above_hull_meV_per_atom": 46, "magnetic_order": "none"}, "notes_on_the_results": {"notes": ["The mean ε₁ first rises through zero at 1.95 eV, but with an ε₂ of 11 that is too damped to count as a plasmon. The lowest zero that is sharp, or has little loss, is the plasmon at 9.08 eV.", "The mean ε₂ of the transitions between bands is already over 1 at 0.3 eV, the lowest energy that is looked at, so no onset is given. A clear window, in which it stays under 1 just above the plasmon, is looked for only where the plasmon lies under 5 eV.", "Between 0.5 and 5 eV, a small sphere of it in water absorbs with its most prominent peak at 4.00 eV, where its cross-section for each volume is 84 μm² per μm³ and ε is −1.9 + 4.5i. The sphere's plasmon needs ε₁ near −3.5 and a small ε₂."]}, "run_times": {"this_property": ["r²SCAN single point with independent-particle optics (11 atoms, 7×7×7 k-mesh, 184 bands, k·p interpolation between the k-points): 2.0 min on 4 vCPUs (AMD EPYC)."]}}